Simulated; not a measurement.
{"film": "W", "face": "W(110)", "precursor": "WCl6", "co_reactants": ["SiH4"], "about": "A calculated cycle of thermal atomic layer deposition (ALD), in growth on one face of the film itself, so it says nothing of nucleation on another material. Its values are calculated, and use a measurement only where they say so. The precursor and the process may never have been tried, and volatility wasn't calculated. * marks an adsorbed species, (g) a gas and (s) a solid. Formulas show which atoms are joined, and no multiple bonds.", "caveat": "In rev-vdW-DF2's tests of this slab with Cl, CO and an adatom, a finer k-mesh than the energies' moved an energy of adsorption by up to 0.04 eV (2.1%), a wider cell (where the site was the same) by 0.010 eV (0.5%), and more held layers by 0.02 eV (0.8%), where the percentages are of those energies' mean size.", "series": ["Thermal ALD on W(110) with SiH4, in which the metal's precursor changes", "Thermal ALD on W(110) from WCl6, in which the co-reactant changes", "Thermal ALD from WCl6 and SiH4, in which the film or its face changes"], "conditions": "WCl6 at 10 Pa for 2 s, then SiH4 at 100 Pa for 10 s, each followed by 5 s in vacuum.", "method": {"slab": "The slab was cut from the crystal at rev-vdW-DF2's lattice (a = 3.172 Å), and is 6.7 Å thick, with its lowest 50% of atoms held.", "dft": "Plane-wave PAW DFT in our DFT code. Each adsorbed fragment and each step was calculated alone on a slab about 11 to 14 Å wide. Learned potentials proposed poses and paths, and rev-vdW-DF2 gave the structures and the adsorbates' harmonic vibrations. r²SCAN+rVV10, optB88-vdW and RPBE are single points on those. optB88-vdW is close kin to rev-vdW-DF2, so their agreement shows little. RPBE has no dispersion, and can leave a molecule unbound on those structures, which acts as a false barrier to its landing, so its kinetics means little for bulky precursors.", "network": "The steps were listed by rule: the loss of each ligand, the scissions of small fragments, chosen transfers of H and of ligands, and the ways to volatile products. A step outside that list may be faster. A metal complex or silane that any of our cycles doses is taken only in the pose in which it lands, even where a step makes it on the face. Some have a form that is lower by 0.2 to about 2 eV, so such a step can be far too slow.", "rates": "Harmonic transition-state theory, on the adsorbates' own modes less a saddle's lowest, with those under 50 cm⁻¹ raised to that, and ideal gases with their full entropy. There's no tunnelling, and equivalent paths count once. Diffusion and a molecule's landing in its adsorbed state are assumed to have no barrier. An atom joins or leaves a solid, with no barrier, as a bare adatom. On a flat face a lone one usually lies well above the solid, so the last ligand may leave more easily at a real step or island. A metal atom can also do so with one of the face's O, as at a kink, and in a further run with one halogen. Either can give etching, which may or may not be real. Where DFT's layers of a compound film's own elements, or of Al or Zn, gather into islands, atoms also pass straight between those and the solids, which can speed etching as well as growth, though a step's values are a lone adatom's. Other atoms first have to leave theirs.", "simulation": "Our own mean-field rate equations, with 15 sites a nm² and nothing fitted to measurements, ran from the clean face for up to 100 cycles. Residues can go on building up for thousands, so even a growth that isn't marked as still changing may later fall, or stop. By-products never return, one with a metal, Si or B but no C or H leaves no faster than its vapour pressure in that functional allows (where it isn't also a reactant, and the calculated solids and 100 Pa of O2 can make it up; RPBE's is often many powers of ten above the others', and can give false etching), and the face keeps its structure. In a cycle, residues stay on top and block the face, and a solid that their chemical potentials favour is only noted. The precursor was also run by itself, on the steps that all its cycles on this face share, and once more with its metal's carbides, nitrides, oxides and phosphides free to grow and one atomic layer of the film within reach. Any carbon of its own can also become graphite, with no barrier, in a third such run, and in no other. In those three its own O, and its N except on a nitride, are crowded as its other fragments are. No other solid has a surface of its own, so the model can miss the growth of an oxide that ends a real window. The cycles ended sooner only where they repeated exactly, or were very slow to integrate. Any others are marked as still changing if their deposit varied by over 5% plus 0.005 atoms a nm² in the last 30, unless they swing. A swing's mean can depend on the time steps. Si or B that nothing takes up stays adsorbed, so its dose limits itself by assumption. Bare foreign adatoms that are under 1e-20 a site name no solid, unless the face also holds islands of them, or bare carbon chains.", "crowding": "A fragment's binding weakens as in DFT's layers of it, or of one with the same two or more atoms other than H, and steeply beyond the densest, which a small cell can make too sharp for a large ligand. Any other, and NH3, is raised by the layer's spreading pressure times its van der Waals footprint, and if it's volatile by at most its binding. Any attraction in DFT's layers is left out, unless single atoms gather into islands. A gas with a calculated vapour pressure counts as volatile above 1e-4 Pa, a sharp switch that can itself start or stop the growth. Only this cycle's own layers lend their curves, so another cycle on this face may crowd the same fragment differently. A molecule that may lie on top of the layer takes almost no room, so one that evaporates slowly can pile up past a layer. A metal complex's saddle is raised as its reactants are, and any other by the mean of its two sides. There are no hydrogen bonds between unlike species, so NH3 and H2O are hindered too much. In 5678 of our rev-vdW-DF2 calculations of a fragment or a saddle in a layer of another, made after this rule was chosen, the mean rise was 0.52 eV, and 0.80 eV by this rule, whose mean error was 0.50 eV (77% of the rises' mean size). 40% of those layers were of O, CO, Cl or F, and 75% on pure metals. A full layer can jam, since a step's products need their whole size in it, which can give a false lack of growth. Growth can be very sensitive to those sizes: making one residue 7% smaller cut one cycle's a hundredfold, and giving fragments that differ only in H their own sizes, in place of one, moved some onsets by over 200 K, in several functionals alike. The model also assumes that H crowds only H, that bare metal atoms crowd only each other, that a co-reactant's own O, N, halogen, Si, B, Al or Zn species crowd only each other (but for O beside a halide or oxide precursor), and that all the rest crowd each other. In DFT's layers those groups do crowd each other. The assumption stands in for a real layer's defects and for reactions on top of it, so the groups' amounts can add up to more than a real face holds. One further run has a single group."}, "checks_against_measurements": ["This model missed our pass mark against published processes (70% of each outcome right, and temperatures within 50 K, better than guessing their median and 75% in order). So did an earlier version, whose cases guided its changes. It ran at its own doses, on flat faces, and is fitted to no case, but wasn't built blind to any. Growth counted, self-limited or not, at any temperature that the paper tried, unless one foreign solid stayed favoured. The figures are rev-vdW-DF2's. Its new cases are too few for a pass. Of 6 processes that grew the metal, it grew it in 3, but all of those are just old cases with one more dose. In 6 that grew an oxide or a nitride, it grew no metal, but nothing else either. For 7 precursors, its temperatures of decomposition were a mean 219 K from the published ones (42% of the absolute temperature; +162 K with its sign), or 120 K (23%; +40 K) if their carbon can become graphite, against 85 K for guessing their median. Many of the published ones are only upper bounds, and one is disputed. On the old cases, which are no test of the changes, it grew the metal in 19 of the 24 that did (RPBE in 4, and rev-vdW-DF2 in 2 if every adsorbate crowds every other), and wrongly in 3 of the 11 that didn't. It was off by 78 K (16%; +58 K) in 18 lowest reported temperatures of growth, against 47 K for guessing, and by 267 K (50%; +255 K) in 8 of decomposition, or 126 K (24%; +37 K) with graphite, against 86 K. Temperatures outside 50 to 650 °C count as those ends, and without graphite 9 of the 15 precursors didn't decompose below 650 °C. Most of the processes that grew the metal burn the ligands of Ru, Rh or Ir, and none confirms the model's growth from a chloride, or of a silicide or an aluminide.", "The model also missed our pass mark on published processes for Co, Cu, Ni, Pt, W and four nitrides, with no silicide or aluminide among them. They were listed beforehand, but the model was then changed after runs on closely related cycles, and a few weren't calculated. In rev-vdW-DF2 it grew the metal in 13 of 15 that did (7 if every adsorbate crowds every other, and 4 in RPBE), though two of those were only a Cu precursor's own decomposition. The count stayed at 13 until more of nitrogen's steps were added, which made it 14, but that came after these results had been seen, so the gain is no test. It grew the metal in just 2 of 12 more that had been set aside as poorer tests. It grew a conducting nitride in 2 of 10 that did, and only from 450 °C. Of 28 that gave an oxide, another nitride or nothing, it wrongly grew the conductor in 11 (4 with that crowding), and nothing in 14. With O₂ or O₃ as the only co-reactant, all 12 processes of Co, Cu, Ni and W really gave oxides, but it gave the metal in 7. It was off by a mean 122 K (23% of the absolute temperature; +89 K with its sign) in 11 lowest reported temperatures of growth, most of all on the nitrides, against 79 K for guessing their median. In 11 temperatures of decomposition, many only bounds and none on Cu or Ni, it was off by 264 K (51%; +264 K), or 135 K (26%; +84 K) with graphite, against 66 K. Those figures count as 650 °C the 2 that didn't grow below that, and the 7 that didn't decompose (1 with graphite).", "Against the tabulated enthalpies of 26 whole reactions of 12 precursors (halides, carbonyls and RuO₄), for each molecule of precursor, the mean absolute error was 1.57 eV (47% of the mean size) in rev-vdW-DF2, 1.59 (47%) in r²SCAN+rVV10, 1.94 (57%) in optB88-vdW and 1.76 (52%) in RPBE. Every one was too far uphill in every method, so the methods' spread doesn't show this error. VASP repeated three of them in all but RPBE, and was a further 0.05 to 0.36 eV uphill (2% to 13% of the error). In rev-vdW-DF2, 93 differences between them of over 0.3 eV (5.1 on average) were 15% off, and 95% had the right sign. So rev-vdW-DF2 missed our pass mark (0.5 eV and 15%). For 3 that burn two precursors' ligands, the mean absolute error was 5.53 eV (8.9% of the mean size) in rev-vdW-DF2, 4.46 (7.1%) in r²SCAN+rVV10, 5.67 (9.1%) in optB88-vdW and 4.88 (7.8%) in RPBE. So rev-vdW-DF2 missed our pass mark (the same).", "Against 15 barriers of small molecules on Ru, Rh, Ir and NiAl, derived from measurements (three are those of functionals that match molecular beams, one of them RPBE), the mean absolute error was 0.41 eV (46% of the mean size) in rev-vdW-DF2, 0.50 (55%) in r²SCAN+rVV10, 0.35 (39%) in optB88-vdW and 0.16 (18%) in RPBE. On average rev-vdW-DF2 put the 7 from the gas 0.56 eV (77%) too low, the 5 splittings on the surface 0.29 eV (31%) too low and the 3 recombinations 0.28 eV (22%) too high. In rev-vdW-DF2, 29 differences between them of over 0.2 eV (0.87 on average) were 58% off, and 86% had the right sign. So rev-vdW-DF2 missed our pass mark (0.2 eV and 25%, with differences under 50% off and 85% right in sign). RPBE met it. Trends between faces are barely tested. No measured case had a halogen, a precursor or a large ligand, or was on Mo or a silicide.", "Against 9 binding energies of H, O and small molecules on Ru, Rh and Ir, derived from measurements, the mean absolute error was 0.33 eV (29% of the mean size) in rev-vdW-DF2, 0.49 (43%) in r²SCAN+rVV10, 0.33 (29%) in optB88-vdW and 0.29 (25%) in RPBE. In rev-vdW-DF2, all of them were too strong. RPBE's error is mostly that of NH₃ and two alkanes, which it binds too weakly or not at all. In rev-vdW-DF2, 7 differences between them of over 0.2 eV (0.61 on average) were 25% off, and 100% had the right sign. So rev-vdW-DF2 missed our pass mark (0.2 eV and 25%, with differences under 50% off and 85% right in sign). Trends between faces are barely tested. No measured case had a halogen, a precursor or a large ligand, or was on Mo or a compound."], "this_network": {"fragments": 27, "steps": {"with a saddle": 27, "with an estimated top": 8, "dropped, since a fragment of theirs falls apart by itself": 1}, "layers": 6}, "how_steps_are_given": "Each functional's list is the reaction energy and the barrier (electronic, in eV), and log10 of the rate constant per second at 200, 300 and 400 °C. All are for the bare face, and count from reactants that lie apart, so crowding changes them. A rate is the constant times each reactant's coverage, and a landing's is for one site at its dose's pressure. The bonds and the prefactor are rev-vdW-DF2's, and the prefactor goes with the electronic barrier at 300 °C. The lists of fastest steps rank only scissions, chosen transfers and desorption, and not additions or most other reverse steps, which may be faster.", "cycle": {"simulation": "rev-vdW-DF2's at 350 °C", "outcome": "self-limited growth", "its last cycle's balance for each W atom, to two figures, without traces but with side reactions, which an endless supply of gas can make huge": "15 WCl6(g) + 8 SiH4(g) → W(s) + 13 WCl5(g) + 0.81 WCl4(g) + 0.56 SiCl4(g) + 0.41 SiHCl3(g) + 7 SiCl2(g) + 1.7 Cl2(g) + 16 H2(g)", "doubt": "For its gases to leave at 350 °C, the model's crowding has to weaken their binding: WCl5's by at least 3.3 eV, Cl2's by at least 3.5 eV and WCl4's by at least 3.0 eV. On a real face they may stay, or react in another way.", "route": "One closed route along that cycle's net flows, for one unit of W. Others run beside it, so its net reaction needn't be the balance.", "net": {"reaction": "WCl6(g) + 3 SiH4(g) → W(s) + 3 SiCl2(g) + 6 H2(g)", "electronic energy, and free energy at 200, 300 and 400 °C with each gas at 1 bar, in eV": {"rev-vdW-DF2": [0.68, -2.93, -3.61, -4.3], "r²SCAN+rVV10": [1.41, -2.2, -2.88, -3.57], "optB88-vdW": [0.93, -2.68, -3.36, -4.05], "RPBE": [0.5, -3.11, -3.79, -4.48]}, "agreement": "The functionals agree on the sign at 300 °C, where they differ by up to 0.91 eV, or 27% of its mean size.", "by_other_methods": {"about": "Enthalpy at 298 K, partly from measurement. The gases and the solid's free atoms are in each method, in Gaussians, with rev-vdW-DF2's vibrations. The atoms condense by their elements' measured enthalpies of sublimation (CRC Handbook, 2000), and a compound forms from its elements in rev-vdW-DF2. It has no spin–orbit coupling, whose lowering of a heavy atom would put deposition further downhill. No rate or simulation uses it. Against the tabulated enthalpies of 12 reductions of gaseous halides and oxides by H₂, the mean absolute error was 0.46 eV (20% of the mean size) in ωB97M-V, 0.55 (23%) in ωB97M(2) and 0.35 (15%) in CCSD(T). So ωB97M-V missed our pass mark (0.5 eV and 15%). On the 26 reactions by which the slabs' methods were checked, the mean absolute error was 0.72 eV (21% of the mean size) in ωB97M-V, 0.85 (25%) in ωB97M(2) and 0.32 (9.4%) in CCSD(T). On the 3 that burn ligands, the mean absolute error was 1.68 eV (2.7% of the mean size) in ωB97M-V, 1.68 (2.7%) in ωB97M(2) and 0.32 (2.1%) in CCSD(T) (on the 1 that gave a value). No scored case had Rh or Ir.", "enthalpy_at_25_°C_eV": {"CCSD(T)": -0.25, "ωB97M-V": -0.96, "ωB97M(2)": 0.16}}}, "doses": [{"dose": "WCl6", "sum": "WCl6(g) + 3 Si* → W(s) + 3 SiCl2(g)", "steps": [{"step": "WCl6(g) → WCl6*", "rev-vdW-DF2": [-3.15, 0.0, 3.6, 3.6, 3.5], "r²SCAN+rVV10": [-3.8, 0.0, 3.6, 3.6, 3.5], "optB88-vdW": [-3.18, 0.0, 3.6, 3.6, 3.5], "RPBE": [-1.64, 0.0, 3.6, 3.6, 3.5]}, {"step": "WCl6* → WCl4* + 2 Cl*, with no saddle by assumption", "note": "Many starts of WCl6* fell apart as they relaxed on the learned potential PET-MAD, so the simulation lets it split and rejoin with no saddle, beside any path that has one. DFT didn't test that.", "reaction_energy_eV": {"rev-vdW-DF2": -4.83, "r²SCAN+rVV10": -5.08, "optB88-vdW": -4.57, "RPBE": -3.95}}, {"step": "WCl4* → WCl3* + Cl*", "note": "In DFT further bonds parted beyond its top.", "rev-vdW-DF2": [-0.52, 0.02, 12.6, 12.6, 12.6], "r²SCAN+rVV10": [-0.58, 0.0, 12.8, 12.8, 12.8], "optB88-vdW": [-0.53, 0.03, 12.5, 12.5, 12.6], "RPBE": [-0.84, 0.07, 12.1, 12.2, 12.3], "bonds_at_the_saddle": "W–Cl 2.79 Å", "log10_prefactor": 12.8}, {"step": "WCl3* → WCl2* + Cl*", "rev-vdW-DF2": [-0.89, 0.41, 8.5, 9.3, 9.8], "r²SCAN+rVV10": [-1.0, 0.43, 8.3, 9.1, 9.6], "optB88-vdW": [-0.84, 0.41, 8.5, 9.3, 9.8], "RPBE": [-0.68, 0.56, 6.9, 7.9, 8.6], "bonds_at_the_saddle": "W–Cl 2.46 Å", "log10_prefactor": 12.8}, {"step": "WCl2* → WCl* + Cl*", "rev-vdW-DF2": [0.08, 0.74, 5.3, 6.7, 7.7], "r²SCAN+rVV10": [-0.05, 0.8, 4.7, 6.2, 7.3], "optB88-vdW": [0.09, 0.75, 5.3, 6.7, 7.7], "RPBE": [-0.1, 0.79, 4.8, 6.3, 7.3], "bonds_at_the_saddle": "W–Cl 3.09 Å", "log10_prefactor": 13.2}, {"step": "WCl* → W* + Cl*", "rev-vdW-DF2": [-0.03, 0.47, 7.5, 8.4, 9.0], "r²SCAN+rVV10": [-0.03, 0.55, 6.6, 7.6, 8.3], "optB88-vdW": [0.03, 0.49, 7.3, 8.2, 8.8], "RPBE": [0.32, 0.77, 4.3, 5.7, 6.7], "bonds_at_the_saddle": "W–Cl 2.92 Å", "log10_prefactor": 12.5}, {"step": "Cl* + Si* → SiCl*", "times": "3", "rev-vdW-DF2": [0.7, 1.1, 1.1, 3.1, 4.5], "r²SCAN+rVV10": [0.77, 1.23, -0.3, 2.0, 3.6], "optB88-vdW": [0.65, 1.06, 1.5, 3.5, 4.9], "RPBE": [0.33, 0.88, 3.4, 5.0, 6.2], "bonds_at_the_saddle": "Si–Cl 2.17 Å", "log10_prefactor": 12.8}, {"step": "SiCl* + Cl* → SiCl2*", "times": "3", "note": "In DFT further bonds parted beyond its top.", "rev-vdW-DF2": [1.28, 1.32, -1.1, 1.4, 3.1], "r²SCAN+rVV10": [1.49, 1.56, -3.7, -0.8, 1.3], "optB88-vdW": [1.26, 1.3, -0.9, 1.5, 3.2], "RPBE": [1.43, 1.51, -3.1, -0.3, 1.7], "bonds_at_the_saddle": "Si–Cl 2.55 Å", "log10_prefactor": 13.0}, {"step": "SiCl2* → SiCl2(g)", "times": "3", "rev-vdW-DF2": [3.08, 3.08, -14.9, -9.4, -5.5], "r²SCAN+rVV10": [3.59, 3.59, -20.3, -13.9, -9.3], "optB88-vdW": [2.96, 2.96, -13.6, -8.3, -4.6], "RPBE": [2.14, 2.14, -4.9, -1.1, 1.5], "log10_prefactor": 17.7}, {"step": "W* → W(s)", "reaction_energy_eV": {"rev-vdW-DF2": -1.3, "r²SCAN+rVV10": -1.36, "optB88-vdW": -1.22, "RPBE": -1.2}}]}, {"dose": "SiH4", "sum": "3 SiH4(g) → 6 H2(g) + 3 Si*", "steps": [{"step": "SiH4(g) → SiH4*", "times": "3", "rev-vdW-DF2": [-2.69, 0.0, 5.2, 5.1, 5.1], "r²SCAN+rVV10": [-3.17, 0.0, 5.2, 5.1, 5.1], "optB88-vdW": [-2.46, 0.0, 5.2, 5.1, 5.1], "RPBE": [-2.1, 0.0, 5.2, 5.1, 5.1]}, {"step": "SiH4* → SiH3* + H*, with no saddle by assumption", "times": "3", "note": "Many starts of SiH4* fell apart as they relaxed on the learned potential PET-MAD, so the simulation lets it split and rejoin with no saddle, beside any path that has one. DFT didn't test that.", "reaction_energy_eV": {"rev-vdW-DF2": -0.36, "r²SCAN+rVV10": -0.41, "optB88-vdW": -0.35, "RPBE": -0.36}}, {"step": "SiH3* → SiH2* + H*", "times": "3", "rev-vdW-DF2": [-0.38, 0.05, 13.0, 13.1, 13.1], "r²SCAN+rVV10": [-0.47, 0.05, 13.0, 13.1, 13.1], "optB88-vdW": [-0.35, 0.05, 13.0, 13.1, 13.1], "RPBE": [-0.39, 0.04, 13.0, 13.1, 13.1], "bonds_at_the_saddle": "Si–H 2.19 Å", "log10_prefactor": 13.5}, {"step": "SiH2* → SiH* + H*", "times": "3", "rev-vdW-DF2": [-0.44, 0.03, 12.8, 12.8, 12.8], "r²SCAN+rVV10": [-0.52, 0.03, 12.8, 12.8, 12.8], "optB88-vdW": [-0.43, 0.04, 12.7, 12.7, 12.7], "RPBE": [-0.44, 0.03, 12.7, 12.7, 12.8], "bonds_at_the_saddle": "Si–H 1.99 Å", "log10_prefactor": 13.0}, {"step": "SiH* → Si* + H*", "times": "3", "rev-vdW-DF2": [-0.34, 0.31, 10.2, 10.7, 11.1], "r²SCAN+rVV10": [-0.41, 0.36, 9.7, 10.3, 10.7], "optB88-vdW": [-0.3, 0.35, 9.8, 10.4, 10.8], "RPBE": [-0.27, 0.38, 9.4, 10.1, 10.5], "bonds_at_the_saddle": "Si–H 1.75 Å", "log10_prefactor": 13.4}, {"step": "2 H* → H2*", "times": "6", "rev-vdW-DF2": [1.03, 1.07, 2.5, 4.6, 6.0], "r²SCAN+rVV10": [1.21, 1.23, 0.6, 3.0, 4.8], "optB88-vdW": [1.0, 1.05, 2.8, 4.7, 6.1], "RPBE": [1.01, 1.06, 2.7, 4.7, 6.1], "bonds_at_the_saddle": "H–H 1.05 Å", "log10_prefactor": 14.0}, {"step": "H2* → H2(g)", "times": "6", "rev-vdW-DF2": [0.43, 0.43, 10.3, 11.0, 11.5], "r²SCAN+rVV10": [0.58, 0.58, 8.8, 9.7, 10.4], "optB88-vdW": [0.37, 0.37, 11.0, 11.5, 11.9], "RPBE": [0.25, 0.25, 12.2, 12.6, 12.8], "log10_prefactor": 14.8}]}]}, "competing_reactions": {"fastest_steps_of_each_reactant_and_ligand": {"WCl6*": [{"step": "WCl6* → WCl4* + 2 Cl*, with no saddle by assumption", "values": "as above"}, {"step": "WCl6* → WCl5* + Cl*", "rev-vdW-DF2": [-3.97, 0.14, 11.3, 11.6, 11.7], "r²SCAN+rVV10": [-4.12, 0.13, 11.4, 11.7, 11.8], "optB88-vdW": [-3.73, 0.11, 11.7, 11.9, 12.0], "RPBE": [-3.22, 0.0, 13.0, 13.1, 13.0], "bonds_at_the_saddle": "W–Cl 3.34 Å", "log10_prefactor": 12.8}, {"step": "WCl6* + Si* → WCl5* + SiCl*", "note": "Its top isn't a converged saddle, but is held where a learned potential's was.", "rev-vdW-DF2": [-3.27, 0.2, 10.0, 10.4, 10.7], "r²SCAN+rVV10": [-3.35, 0.12, 11.0, 11.2, 11.3], "optB88-vdW": [-3.08, 0.21, 10.0, 10.4, 10.6], "RPBE": [-2.88, 0.4, 8.0, 8.7, 9.2], "log10_prefactor": 12.2}, {"step": "WCl6* → WCl6(g)", "rev-vdW-DF2": [3.15, 3.15, -17.0, -11.4, -7.4], "r²SCAN+rVV10": [3.8, 3.8, -24.0, -17.1, -12.3], "optB88-vdW": [3.18, 3.18, -17.4, -11.7, -7.7], "RPBE": [1.64, 1.64, -1.0, 1.9, 3.8], "log10_prefactor": 16.3}], "SiH4*": [{"step": "SiH4* → SiH3* + H*", "rev-vdW-DF2": [-0.36, 0.02, 12.9, 12.9, 12.9], "r²SCAN+rVV10": [-0.41, 0.02, 12.8, 12.9, 12.9], "optB88-vdW": [-0.35, 0.02, 12.8, 12.9, 12.9], "RPBE": [-0.36, 0.03, 12.8, 12.8, 12.8], "bonds_at_the_saddle": "Si–H 1.94 Å", "log10_prefactor": 13.1}, {"step": "SiH4* + Cl* → SiH3* + HCl*", "note": "Its top isn't a converged saddle, but is held where a learned potential's was.", "rev-vdW-DF2": [2.01, 2.12, -8.4, -4.4, -1.6], "r²SCAN+rVV10": [2.23, 2.32, -10.6, -6.2, -3.1], "optB88-vdW": [1.97, 2.08, -8.0, -4.1, -1.3], "RPBE": [1.82, 1.99, -7.0, -3.2, -0.6], "log10_prefactor": 14.2}, {"step": "SiH4* → SiH4(g)", "rev-vdW-DF2": [2.69, 2.69, -12.5, -7.5, -4.1], "r²SCAN+rVV10": [3.17, 3.17, -17.6, -11.8, -7.7], "optB88-vdW": [2.46, 2.46, -10.0, -5.5, -2.3], "RPBE": [2.1, 2.1, -6.2, -2.3, 0.3], "log10_prefactor": 16.1}]}, "the_precursor_alone": {"about": "One dose and purge of the precursor on the clean face at 400 °C, in rev-vdW-DF2's simulation.", "gases_given_off_less_taken_up_per_nm2": {"WCl6(g)": -16, "WCl5(g)": 14, "Cl2(g)": 6.8, "WCl4(g)": 0.17}, "left_on_each_nm2": {"Cl*": 10}, "doubt": "For its gases to leave at 400 °C, the model's crowding has to weaken their binding: WCl5's by at least 3.1 eV and Cl2's by at least 3.4 eV. On a real face they may stay, or react in another way.", "one_of_its_routes": "WCl6(g) → WCl5(g) + 1/2 Cl2(g)", "steps": [{"step": "WCl6(g) → WCl6*", "values": "as above"}, {"step": "WCl6* → WCl5* + Cl*", "values": "as above"}, {"step": "WCl5* → WCl5(g)", "rev-vdW-DF2": [5.7, 5.7, -41.7, -31.3, -24.0], "r²SCAN+rVV10": [6.14, 6.14, -46.4, -35.2, -27.3], "optB88-vdW": [5.54, 5.54, -40.0, -29.9, -22.8], "RPBE": [3.6, 3.6, -19.3, -12.8, -8.3], "log10_prefactor": 18.8}, {"step": "2 Cl* → Cl2(g)", "times": "1/2", "note": "No minimum was found for Cl2*, whose pieces stand for it.", "rev-vdW-DF2": [5.7, 5.7, -43.9, -33.5, -26.2], "r²SCAN+rVV10": [6.27, 6.27, -50.1, -38.6, -30.5], "optB88-vdW": [5.64, 5.64, -43.4, -33.0, -25.8], "RPBE": [4.76, 4.76, -34.0, -25.3, -19.2], "log10_prefactor": 16.6}]}, "by_thermodynamics": {"about": "Each reactant's most favourable overall reaction by itself or with the film, whatever its rate, among the calculated solids and this network's gases, by rev-vdW-DF2's free energy at 300 °C.", "WCl6": {"reaction": "W(s) + WCl6(g) → 2 WCl3(s)", "electronic energy, and free energy at 200, 300 and 400 °C with each gas at 1 bar, in eV": {"rev-vdW-DF2": [-1.17, -0.21, -0.03, 0.16], "r²SCAN+rVV10": [-1.44, -0.48, -0.29, -0.11], "optB88-vdW": [-1.47, -0.51, -0.32, -0.14], "RPBE": [0.65, 1.61, 1.8, 1.98]}, "agreement": "The functionals disagree on the sign at 300 °C, where they differ by up to 2.12 eV, or 348% of its mean size."}, "SiH4": {"reaction": "1/2 W(s) + SiH4(g) → 1/2 WSi2(s) + 2 H2(g)", "electronic energy, and free energy at 200, 300 and 400 °C with each gas at 1 bar, in eV": {"rev-vdW-DF2": [-0.68, -1.17, -1.27, -1.36], "r²SCAN+rVV10": [-0.68, -1.17, -1.26, -1.36], "optB88-vdW": [-0.47, -0.96, -1.05, -1.15], "RPBE": [-0.46, -0.96, -1.05, -1.15]}, "agreement": "The functionals agree on the sign at 300 °C, where they differ by up to 0.22 eV, or 19% of its mean size."}}, "decomposition_in_the_gas": {"method": "Single points in Gaussian bases in our DFT code, on PBE0-D3(BJ) structures, for the single steps that a search with the learned potential OrbMol-v2 found likeliest. Saddles have transition-state theory's rates, and bonds that break without one a ceiling, from rejoining at every collision. The rates are for 10 Pa of the vapour in 100 Pa of N2, and are forward ones alone, so less is lost where the products rejoin. Surfaces, chains and routes of several steps aren't counted, and can be far faster. Against 5 measured rates of silanes' and aluminium alkyls' eliminations at high pressure, the rates were off by a mean factor of 18.1 in ωB97M-V, 19.8 in PBE0-D3(BJ) and 86.0 in r²SCAN-D4. As free-energy barriers, in ωB97M-V, 8 differences between them of over 0.2 eV (0.68 on average) were 29% off, and 100% had the right sign. So ωB97M-V missed our pass mark (tenfold, with differences under 50% off and 85% right in sign). No transition metal's rate was checked, nor the slowing at low pressure. These rates aren't in the simulation.", "WCl6": {"fastest_at_400_°C": "WCl6 → WCl5 + Cl", "log10 of a ceiling on the calculated channels' forward rate per second at 200, 300 and 400 °C": {"ωB97M-V": [-2.4, 0.5, 2.3], "PBE0-D3(BJ)": [-5.5, -1.7, 0.7], "r²SCAN-D4": [-8.5, -4.0, -1.0], "ωB97M(2)": [-4.7, -1.1, 1.1], "CCSD(T)": [-3.7, -0.4, 1.6]}}, "SiH4": {"fastest_at_400_°C": "SiH4 → SiH2 + H2", "doubts": ["This molecule is one of the check's. At 837 °C and high pressure, ωB97M-V's rate for single molecules is 7.4 times too slow."], "log10 of the calculated channels' forward rate per second at 200, 300 and 400 °C": {"ωB97M-V": [-13.9, -9.4, -6.3], "PBE0-D3(BJ)": [-14.8, -10.2, -6.9], "r²SCAN-D4": [-15.2, -10.5, -7.2], "ωB97M(2)": [-14.9, -10.2, -7.0], "CCSD(T)": [-14.4, -9.8, -6.7]}}}}, "simulated_growth": {"about": "Simulated every 25 °C. Growth is the metal's atoms a nm² in the last cycle, and counts from 0.15. It's unlimited, as in chemical vapour deposition, if it's over 30 or if a dose of the precursor by itself still deposits over a quarter as much after 200 to 1,900 s of it, on the shared steps, which lack any traps or routes that this cycle's add. That deposit may then still be changing, by tenfold or more. What one reactant deposits otherwise is named at about that share, and etching is a net loss of the metal. Such rates assume an endless supply of gas. Self-limited growth needn't be saturated, since the cycle may clear the residues that stop a reactant by itself. A window is where growth is self-limited, the metal's share of the deposit is within 9 at.% of the film's, the precursor doesn't go on depositing with its residues, and no foreign solid is named. One is named only if it's favoured at the end of every dose (in unlimited growth, of the precursor's), among the elements and the incomplete set of compounds, nearly all binary, that were calculated. The face also has to hold over one atom a nm² of each of its foreign elements, even if only in whole ligands, so a solid may be favoured within a window too. Of several, the one that gains most for each of its atoms is named, though another may be more stable. Where the cycles swing, and no solid passes that test in all of them, one that passes it in over half of them is named. All four functionals put every checked deposition from a halide, a carbonyl or RuO4 too far uphill, by about half of its enthalpy's mean size, so a lack of growth, or etching, may be false even where they agree.", "doubt": "WCl4 or WCl5 leaves as fast as its vapour pressure in the model allows at 125 °C in rev-vdW-DF2; 50 to 100 °C in optB88-vdW. That rate is an upper bound, and the pressure can be several powers of ten off, so any etching, onset or end of growth there is unsure. Whether rev-vdW-DF2 has a window rests on which adsorbates are assumed to crowd each other.", "rev-vdW-DF2": {"outcomes": {"50 to 275 °C": "no growth of W", "300 to 650 °C": "self-limited growth"}, "°C": [100, 150, 200, 250, 300, 350, 400], "W in a cycle": [0, 0, 0, 0.01, 0.59, 2.4, 3.9], "W from the precursor alone": [0, 0, 0, 0, 0, 0, 0], "where_the_layer_swings_from_cycle_to_cycle_so_that_the_last_ones'_mean_is_given": "50 °C", "at_275_°C_where_the_cycles_give_no_growth": {"left_on_each_nm2": {"Si*": 17, "Cl*": 8.8}, "most_limiting_step": "SiCl* + Cl* → SiCl2*, in the dose and purge of SiH4. Its barrier on the bare face is 1.32 eV. Made ten times faster both ways, it raises the growth a few cycles later from 0.11 to 0.9, the most of 27 tried that pile up no residue. Over the last 20 of 200 more cycles the mean growth is 0.9 with that haste, and 0.11 without."}}, "r²SCAN+rVV10": {"outcomes": {"50 to 400 °C": "no growth of W", "425 to 650 °C": "self-limited growth"}, "°C": [100, 150, 200, 250, 300, 350, 400], "W in a cycle": [0, 0, 0, 0, 0.0053, 0.042, 0.14], "W from the precursor alone": [0, 0, 0, 0, 0, 0, 0], "where_the_layer_swings_from_cycle_to_cycle_so_that_the_last_ones'_mean_is_given": "50 to 100 °C", "at_400_°C_where_the_cycles_give_no_growth": {"left_on_each_nm2": {"Si*": 17, "Cl*": 8.6}, "most_limiting_step": "SiCl* + Cl* → SiCl2*, in the dose and purge of SiH4. Its barrier on the bare face is 1.56 eV. Made ten times faster both ways, it raises the growth a few cycles later from 0.14 to 0.47, the most of 30 tried that pile up no residue. Over the last 20 of 200 more cycles the mean growth is 0.47 with that haste, and 0.14 without."}}, "optB88-vdW": {"outcomes": {"50 °C": "no growth of W, with solid WSi2 favoured", "75 to 250 °C": "no growth of W", "275 to 650 °C": "self-limited growth"}, "°C": [100, 150, 200, 250, 300, 350, 400], "W in a cycle": [0, 0, 0, 0.035, 0.79, 2.4, 4.0], "W from the precursor alone": [0, 0, 0, 0, 0, 0, 0], "where_the_layer_swings_from_cycle_to_cycle_so_that_the_last_ones'_mean_is_given": "75 °C", "at_250_°C_where_the_cycles_give_no_growth": {"left_on_each_nm2": {"Si*": 17, "Cl*": 8.8}, "most_limiting_step": "SiCl* + Cl* → SiCl2*, in the dose and purge of SiH4. Its barrier on the bare face is 1.30 eV. Made ten times faster both ways, it raises the growth a few cycles later from 0.035 to 0.54, the most of 26 tried that pile up no residue. Over the last 20 of 200 more cycles the mean growth is 0.54 with that haste, and 0.035 without."}}, "RPBE": {"outcomes": {"50 °C": "no growth of W, with solid WSi2 favoured", "75 to 250 °C": "no growth of W", "275 to 475 °C": "self-limited growth", "500 to 650 °C": "etching"}, "°C": [100, 150, 200, 250, 300, 350, 400], "W in a cycle": [0, 0, 0, 0.097, 1.1, 3.7, 3.5], "W from the precursor alone": [0, 0, 0, 0, 0, -0.012, -0.24], "at_250_°C_where_the_cycles_give_no_growth": {"left_on_each_nm2": {"Si*": 17, "Cl*": 5.3}, "most_limiting_step": "SiCl* + Cl* → SiCl2*, in the dose and purge of WCl6. Its barrier on the bare face is 1.51 eV. Made ten times faster both ways, it raises the growth a few cycles later from 0.097 to 0.88, the most of 27 tried that pile up no residue. Over the last 20 of 200 more cycles the mean growth is 0.88 with that haste, and 0.097 without."}}, "rev-vdW-DF2, if every adsorbate crowds every other": {"50 to 150 °C": "no growth of W, with solid WCl4 favoured", "175 °C": "no growth of W, with solid Si favoured", "200 to 450 °C": "no growth of W, with solid WSi2 favoured", "475 to 650 °C": "self-limited growth"}, "rev-vdW-DF2, if a metal atom can join or leave the film with one halogen, as at a kink": {"50 to 225 °C": "no growth of W", "250 to 625 °C": "self-limited growth", "650 °C": "etching"}}, "one_simulated_cycle": {"about": "Cycle 3 of rev-vdW-DF2's simulation at 350 °C, on each nm². Only the largest amounts are given.", "doses": [{"dose": "WCl6", "gases_given_off_less_taken_up": {"WCl6(g)": -36, "WCl5(g)": 32, "SiCl2(g)": 12, "Cl2(g)": 4.2, "WCl4(g)": 1.9, "SiCl4(g)": 1.4}, "left_after_its_purge": {"Cl*": 10, "SiCl3*": 3.4}}, {"dose": "SiH4", "gases_given_off_less_taken_up": {"H2(g)": 38, "SiH4(g)": -19, "SiCl2(g)": 4.8, "SiHCl3(g)": 0.99, "SiH3Cl(g)": 0.076}, "left_after_its_purge": {"Si*": 17, "Cl*": 8.0}}]}, "simulated_window_up_to_400_°C": {"rev-vdW-DF2": "300 to 400 °C", "r²SCAN+rVV10": "none", "optB88-vdW": "275 to 400 °C", "RPBE": "275 to 400 °C", "agreement": "The functionals disagree on whether there is one.", "rev-vdW-DF2, if every adsorbate crowds every other": "none", "rev-vdW-DF2, if a metal atom can join or leave the film with one halogen, as at a kink": "250 to 400 °C", "caveat": "Within rev-vdW-DF2's window, a long dose of the precursor by itself favours solid WCl3. It might go on decomposing on that solid, which the model can't show, so a real window may end far lower.", "solids_within_a_cycle": "At 350 °C rev-vdW-DF2 favours solid WCl3 after WCl6, by 0.16 eV an atom; and WSi2 after SiH4, by 0.71 eV an atom. The model keeps such atoms on top, for another dose to remove, so a real film may be less pure, or that solid."}}